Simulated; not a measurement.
{"formula": "Mn2FeB2", "space_group": "Cmmm", "property": "electric field gradients and quadrupole couplings", "method": {"name": "r²SCAN", "program": "dft", "known_error": "In our tests on 74 crystals, none a known magnet or with a U, 83 quadrupole couplings lay typically 10% from the measured ones, but small ones can be far off, and in four salts with nearly degenerate d orbitals Fe's Mössbauer splittings were mostly 1.6 to 3 times too large."}, "notes": ["The gradients are for atoms at rest. Vzz is the tensor's principal value of largest size. A coupling is the size of eQVzz/h, for the isotope's tabulated quadrupole moment Q (Stone, IAEA, INDC(NDS)-0833, 2021).", "The gradients are those of the magnetic state, whose order, uneven filling of the orbitals or slight distortion can give a site a gradient or an asymmetry that the structure's symmetry forbids. Where it makes a site's atoms differ, the largest is given. An NQR line leaves out the hyperfine field of that order, which would split it.", "The remaining notes are on the crystal's structure and ground state.", "r²SCAN puts the magnetic metals Cr, Fe and Co too low in energy beside many of their compounds, so one that has been made can seem unstable, most of all where that element is among its competing phases.", "r²SCAN can give a metal moments that are too large, or that the real one lacks, and can choose the wrong order."], "caution": "Some of these results are doubtful; see the notes after them.", "structure": {"cell": {"a": 2.926, "b": 10.662, "c": 2.905}, "sites": [["Mn", "4i", 0, 0.1406, 0], ["Fe", "2c", 0.5, 0, 0.5], ["B", "4j", 0, 0.2966, 0.5]], "relaxed_in": "r²SCAN", "starting_structure": "a calculated one from the Open Quantum Materials Database"}, "values": {"sites": {"Mn": {"Vzz_1e21_V_per_m2": 1.07, "asymmetry": 0.37, "isotope": "55Mn", "quadrupole_coupling_size_MHz": 8.52, "highest_NQR_line_MHz": 2.49}, "Fe": {"Vzz_1e21_V_per_m2": -2.2, "asymmetry": 0.3}, "B": {"Vzz_1e21_V_per_m2": 0.06, "asymmetry": 0.02, "Vzz_axis": "along c", "isotope": "11B", "quadrupole_coupling_size_MHz": 0.057, "highest_NQR_line_MHz": 0.029}}}, "ground_state": {"method": "r²SCAN", "program": "dft", "energy_above_hull_meV_per_atom": 67, "magnetic_order": "ferromagnetic"}, "notes_on_the_results": {"notes": ["By Löwdin's projections, B's p orbital along the axis of Vzz holds 0.95 electrons, and the two across it 0.93 each on average. These counts move charge from anions to cations, so they compare only between sites with like neighbours, and to about 0.03 electron. In our tests an imbalance of under 0.2 electron followed the gradient poorly.", "At Mn and Fe, a coarser mesh of k-points may change the gradient by up to a quarter, or by 0.04 × 10²¹ V/m² where it is small.", "The remaining notes are on the crystal's structure and ground state.", "Another structure of this formula, one from Alexandria in space group P4/mbm, lies 31 meV per atom below the crystal."]}, "run_times": {"this_property": ["r²SCAN single point with electric field gradients, 2 runs (5 atoms, spin-polarised): 42 s (3,960 k-points) and 63 s (8,400 k-points) on 16 vCPUs (AMD EPYC).", "r²SCAN single point (5 atoms, 1,944 k-points, spin-polarised): 66 s on 4 vCPUs (AMD EPYC).", "Together these used 32 vCPU-minutes."]}}